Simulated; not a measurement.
{"formula": "Cs3Cu2NpCl9", "space_group": "P-3m1", "property": "altermagnetism and spin splitting", "method": {"name": "r²SCAN+U+rVV10 (U = 3 eV on Cu)", "program": "dft", "known_error": "Its classing of a given order agreed with a second analysis for all 137 antiferromagnets in our tests, so it is as sure as the calculated order and structure."}, "notes": ["These values belong to the calculated collinear order, which may well not be the real one, and another order would have others.", "The values leave out spin–orbit coupling.", "The remaining notes are on the crystal's structure and ground state.", "A partly filled 5f shell has several states in r²SCAN, and a calculation can end in one that is up to 0.1 eV per atom above the lowest, with another gap and another ranking of the magnetic orders.", "The moments on neptunium are the spins alone, without the orbital moment, which opposes the spin and is usually as large or larger. The real moments on neptunium, and their order, may be quite different, or they may vanish.", "r²SCAN puts the filled 5f levels of neptunium too high and the empty ones too low, so the real gap may be much wider than r²SCAN's, as it was by 1.5 to 2 eV in our tests of three dioxides.", "r²SCAN+U+rVV10 can choose the wrong magnetic order, or give one to a crystal that really has none."], "caution": "The crystal's structure or ground state is in some doubt; see the notes after the results.", "structure": {"cell": {"a": 7.343, "c": 9.018}, "sites": [["Cs", "1a", 0, 0, 0], ["Cs", "2d", "1/3", "2/3", 0.314], ["Cu", "2d", "1/3", "2/3", 0.8979], ["Np", "1b", 0, 0, 0.5], ["Cl", "3e", 0.5, 0, 0], ["Cl", "6i", 0.1684, 0.8316, 0.6656]], "relaxed_in": "r²SCAN+U+rVV10 (U = 3 eV on Cu)", "starting_structure": "a calculated one from the Alexandria database"}, "values": {"is_altermagnet": false, "largest_spin_moment_within_a_sphere_μB": 2.91}, "ground_state": {"method": "r²SCAN+U+rVV10", "program": "dft", "energy_above_hull_meV_per_atom": 39, "magnetic_order": "antiferromagnetic", "kind_of_order_is_decided_in_this_method": false}, "notes_on_the_results": {"notes": ["In the calculated order, spins are opposed in 2/3 of the Np–Np pairs at 7.34 Å and in all at 9.02 Å. The real crystal's pattern can be another.", "It isn't an altermagnet, since a translation takes one spin's atoms to the other's, which makes the two spins' bands the same at every k-point. None of the orders that were searched is one.", "The remaining notes are on the crystal's structure and ground state.", "The crystal's relaxation moved far from the starting structure.", "The magnetic order is undecided, since the lowest states are too close to rank with confidence. The spins lie 7.3 Å or more apart and hardly couple, so they would be paramagnetic at all but the lowest temperatures.", "The gap depends on the order: in r²SCAN+U+rVV10 and on the same k-points, another state, with a net moment of 3.0 μB per formula unit, has a gap that is 0.09 eV narrower.", "The ground state's band edges weren't searched for again with spin–orbit coupling, so its gap with that may be too wide."]}}